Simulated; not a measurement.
{"formula": "Sr2MgAg6", "space_group": "P-3m1", "property": "plasma frequency and Fermi velocity", "method": {"name": "r²SCAN", "program": "The DFT code and BoltzTraP2 26.3.1", "known_error": "In our tests on 28 metals, its plasma frequencies missed the measured ones by 13% in the median and were mostly too high, most of all in the magnets Fe and FeSn, at 1.7 and 2.6 times the measured."}, "notes": ["BoltzTraP2 interpolated the bands from 7106 irreducible k-points. The sums over the Fermi surface are at 300 K, without spin–orbit coupling. The plasma frequency is Drude's, unscreened. All electrons are taken to have one mean free path λ, which isn't calculated. Correlations that make electrons heavier are left out."], "structure": {"cell": {"a": 6.232, "c": 6.202}, "sites": [["Sr", "2d", "1/3", "2/3", 0.1569], ["Mg", "1a", 0, 0, 0], ["Ag", "6i", 0.1787, 0.8213, 0.6664]], "relaxed_in": "r²SCAN", "starting_structure": "a calculated one from the Alexandria database"}, "values": {"plasma_frequency_eV": 4.61, "rms_fermi_velocity_1e5_m_per_s": 6.64, "resistivity_times_mean_free_path_1e-16_ohm_m2": 17.0, "lowest_plasma_frequency_eV": 4.6, "highest_plasma_frequency_eV": 4.64, "resistivity_times_mean_free_path_along_best_axis_1e-16_ohm_m2": 14.8, "resistivity_times_mean_free_path_along_worst_axis_1e-16_ohm_m2": 18.4}, "ground_state": {"method": "r²SCAN", "program": "dft", "energy_above_hull_meV_per_atom": 78, "magnetic_order": "none"}, "notes_on_the_results": {"notes": ["The plasma frequency is 4.60 eV in the ab plane and 4.64 along c, with a root mean square of 4.61. On their own k-mesh, these sums have 0.43 states per eV and atom at the Fermi level.", "The resistivity times λ is 18.4 × 10⁻¹⁶ Ω m² in the ab plane and 14.8 along c, with a harmonic mean of 17.0."]}, "run_times": {"this_property": ["r²SCAN single point with band energies (9 atoms, 336 k-points, bands at 62 k-points): 25 s on 4 vCPUs (AMD EPYC).", "r²SCAN single point with band energies, 18 runs (9 atoms, 336 k-points): from 10 s (bands at 126 k-points) to 31 s (bands at 1,016 k-points) on 16 vCPUs (AMD EPYC), summing to 6.3 min.", "BoltzTraP2, band interpolation and Boltzmann transport, 5 runs (9 atoms, 8 bands): from 8 s (62 irreducible k-points) to 31 s (2,083 irreducible k-points) on 4 vCPUs (Intel Xeon), summing to 76 s.", "BoltzTraP2, band interpolation and Boltzmann transport (9 atoms, 8 bands, 7,106 irreducible k-points): 3.0 min on 32 vCPUs (AMD EPYC).", "Together these used 3.4 vCPU-hours."]}}